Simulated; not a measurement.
{"formula": "MgAl2S4", "space_group": "R-3m", "property": "band gap", "method": {"name": "HSE06, without phonons or spin–orbit coupling, but for the values that name the coupling", "program": "dft", "known_error": "In our tests on 150 semiconductors to which it gave 1 to 4 eV, HSE06 missed the measured gap by 0.3 eV on average, and was up to about 1 eV too narrow in ionic ones."}, "notes": ["Coordinates of k are in the reciprocal axes of the conventional cell."], "values": {"band_gap_eV": 2.98, "gap_type": "indirect", "valence_top_at": "Γ", "conduction_bottom_at": "zone-boundary point k = (0.5, 0, 0.5)", "least_direct_gap_eV": 3.17, "least_direct_gap_at": "Γ", "band_gap_with_spin_orbit_eV": 2.95}, "measured": ["Measured on MgAl2S4 (Pnma): band gap 4.33 eV (single crystal, 13 K, optical absorption).", "Measured on MgAl2S4 (Pnma): band gap 4.14 eV (single crystal, 300 K, optical energy gap).", "Measured on MgAl2S4 (Pnma): optical gap 4.33 eV (at 13 K, by optical absorption, on a single crystal)."], "structure": {"cell": {"a": 3.685, "c": 36.643}, "sites": [["Mg", "3a", 0, 0, 0], ["Al", "6c", 0, 0, 0.2369], ["S", "6c", 0, 0, 0.1224], ["S", "6c", 0, 0, 0.2957]], "relaxed_in": "r²SCAN+rVV10", "starting_structure": "a calculated one from the Materials Project"}, "ground_state": {"method": "r²SCAN+rVV10", "program": "dft", "energy_above_hull_meV_per_atom": 38, "band_gap_eV": 2.45, "magnetic_order": "none"}, "notes_on_the_results": {"notes": ["The gap with spin–orbit coupling is HSE06's, less the 0.03 eV that the coupling takes from the gap in r²SCAN on this structure.", "The remaining notes are on the crystal's structure and ground state.", "The crystal lies 38 meV per atom above another structure of this formula, a measured one (COD 1536643) in space group Pnma."]}, "run_times": {"this_property": ["HSE06 single point with band energies (7 atoms, 100 k-points, bands at 2 k-points): 10 s on 16 vCPUs (AMD EPYC).", "r²SCAN single point, 2 runs (7 atoms): 4 s (100 k-points) and 5 s (256 k-points) on 4 vCPUs (AMD EPYC).", "r²SCAN single point with band energies, 2 runs (7 atoms, 100 k-points): 4 s (bands at 19 k-points) and 5 s (bands at 59 k-points) on 4 vCPUs (AMD EPYC).", "r²SCAN+SOC single point with band energies (7 atoms, 100 k-points, with a search for the band edges over many further k-points): 6 s on 16 vCPUs (AMD EPYC).", "Together these used 5.5 vCPU-minutes.", "Of these, the runs added for a study of the band edges with spin–orbit coupling (methods run: r²SCAN, r²SCAN+SOC) used 2.8 vCPU-minutes.", "A calculation may also rest on runs that weren't added for it."]}}